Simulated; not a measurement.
{"formula": "Sr2PdTeO6", "space_group": "C2/m", "property": "band gap under pressure", "method": {"name": "r²SCAN, from cells of slightly less and more volume with the shape and atoms relaxed, at 0 K", "program": "dft", "known_error": "In our tests of r²SCAN on nine mostly stiff crystals without moments, the gap's dE/d ln V was on average 1.0 eV from the measured one and its dE/dP 7 meV per GPa, though a soft crystal's error per GPa can be many times that."}, "notes": ["The slopes leave out spin–orbit coupling, which can change them.", "The remaining notes are on the crystal's structure and ground state.", "In our tests on compounds of Rh, Ir, Pd, Pt or Au with oxygen or a halogen, the gap in r²SCAN was typically 30 to 50% narrower than HSE06's, which may itself be too wide."], "structure": {"cell": {"a": 10.762, "b": 5.406, "c": 5.052, "beta": 109.76}, "sites": [["Sr", "4i", 0.2309, 0, 0.7158], ["Pd", "2a", 0, 0, 0], ["Te", "2d", 0, 0.5, 0.5], ["O", "4i", 0.3263, 0, 0.2307], ["O", "8j", 0.0715, 0.2494, 0.3115]], "relaxed_in": "r²SCAN", "starting_structure": "a calculated one from the Alexandria database"}, "values": {"gap_slope_with_pressure_meV_per_GPa": 31.2, "gap_slope_with_log_volume_eV": -3.55, "least_direct_gap_slope_with_log_volume_eV": -3.55, "hydrostatic_bulk_modulus_GPa": 114}, "ground_state": {"method": "r²SCAN", "program": "dft", "energy_above_hull_meV_per_atom": 14, "band_gap_eV": 1.74, "band_gap_with_spin_orbit_eV": 1.74, "magnetic_order": "none"}, "notes_on_the_results": {"notes": ["With 2% less and more volume (steps of 0.02 in ln V), and the shape and atoms relaxed, the pressure changes by +2.38 and −2.18 GPa, which is a bulk modulus of 114 GPa. Each 1% of volume changes a by 0.52%, b by 0.22% and c by 0.41%, and the angles too.", "The r²SCAN gap changes by +72 meV when squeezed and by −70 meV when stretched, so dE/d ln V is −3.55 eV and dE/dP is 31.2 meV per GPa.", "The gap stays direct, so the least direct gap has nearly the same slope."]}, "run_times": {"this_property": ["r²SCAN relaxation in a fixed cell, 7 runs (10 atoms, 270 k-points): from 9 s (2 steps) to 15 s (5 steps) on 16 vCPUs (AMD EPYC), summing to 88 s.", "r²SCAN single point with band energies, 3 runs (10 atoms, 72 k-points, bands at 80 k-points): 13 to 14 s each on 4 vCPUs (AMD EPYC), summing to 41 s.", "Together these used 26 vCPU-minutes."]}}